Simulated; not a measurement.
{"fragment": "Al(CH3O)Cl", "formula": "AlCH3OCl", "face": "Al₃Ta(110)", "about": "Part of a network of reactions for the thermal atomic layer deposition of Al3Ta on itself. The slab was cut from the crystal at rev-vdW-DF2's lattice (a = 3.846, c = 8.550 Å), and is 8.1 Å thick, with its lowest 57% of atoms held and Al outermost. In rev-vdW-DF2 it had the lowest surface energy of 23 endings of 9 low-index faces that aren't polar, each in its smallest cell, at chemical potentials midway between those of the film's equilibria with its two neighbouring solids. In rev-vdW-DF2's tests of this slab with Cl, CO and an adatom, a finer k-mesh than the energies' moved an energy of adsorption by up to 0.01 eV (0.7%), a wider cell (where the site was the same) by 0.01 eV (0.6%), and more held layers by 0.04 eV (2.3%), where the percentages are of those energies' mean size.", "method": "Plane-wave PAW DFT. rev-vdW-DF2 made the structures and vibrations, from starts that learned potentials proposed, and r²SCAN+rVV10, optB88-vdW and RPBE are single points on those structures. optB88-vdW is close kin to rev-vdW-DF2, so their agreement shows little, and RPBE has no dispersion, so it binds large fragments too weakly. A star marks what is adsorbed. Each fragment is alone in its cell on a clean face, where a film that grows is crowded and rough. Energies are electronic, with no zero-point energy unless they say so. The slab is Al66Ta18, with its lowest 48 atoms held, in a cell of 1.40 nm² by 25 Å, with a dipole correction. Its k-mesh is 2×2 shifted for structures and 3×3 for energies, which are extrapolated from a Gaussian smearing of 0.2 eV. Each energy had a search for lower electronic states. rev-vdW-DF2's also tested for a magnet, and the other methods have spin only where it found one. Free molecules and solids were relaxed in rev-vdW-DF2 too, in cells and meshes of their own, and each method has one cutoff for them and the slab. Atoms count as bonded within 1.22 times the sum of their covalent radii plus 0.1 Å, and hollows of different stacking aren't told apart. Wavenumbers are with the slab held still, so by the reduced mass the stretch of a bond to one of its atoms is too low, by up to about half where that atom is much the lighter.", "search": "The learned potential PET-MAD relaxed 112 starts, which were made by docking it at random sites. It then tried 64 changes to the lowest. Another learned potential relaxed 144 more starts. DFT relaxed 4 of the proposed structures.", "known_errors": ["Against 9 binding energies of H, O and small molecules on Ru, Rh and Ir, derived from measurements, the mean absolute error was 0.33 eV (29% of the mean size) in rev-vdW-DF2, 0.49 (43%) in r²SCAN+rVV10, 0.33 (29%) in optB88-vdW and 0.29 (25%) in RPBE. In rev-vdW-DF2, all of them were too strong. RPBE's error is mostly that of NH₃ and two alkanes, which it binds too weakly or not at all. In rev-vdW-DF2, 7 differences between them of over 0.2 eV (0.61 on average) were 25% off, and 100% had the right sign. So rev-vdW-DF2 missed our pass mark (0.2 eV and 25%, with differences under 50% off and 85% right in sign). Trends between faces are barely tested. No measured case had a halogen, a precursor or a large ligand, or was on Mo or a compound.", "In all 26 whole reactions that were checked against tabulated enthalpies (of metal halides, carbonyls and RuO₄), all four methods put the way from the gaseous precursor to the film too far uphill, by a mean 1.6 to 1.9 eV a molecule (47% to 57% of the mean size). Their spread doesn't show this error, and how it's shared among the steps is unknown.", "A random 75 early fragments were searched again, about three times as hard and from another seed. In rev-vdW-DF2 that found a state over 0.1 eV lower (3% of a mean formation energy) in 6 of them, by at most 0.8 eV. The larger ones among them had had about 50 to 65 starts on PET-MAD, where later ones have 112."], "formation_energy_eV": {"reaction": "Al(solid) + CH4(g) + H2O(g) + HCl(g) → Al(CH3O)Cl* + 2 H2(g)", "rev-vdW-DF2": -2.26, "r²SCAN+rVV10": -2.33, "optB88-vdW": -2.51, "RPBE": -1.35, "range": "1.16 eV, 55% of their mean size (0.25 eV without RPBE)", "signs": "agree"}, "in_rev-vdW-DF2": {"bonded": "Al to 4 Al and 1 Ta; O to 1 Al", "bonds_to_the_slab_Å": {"Al1–Ta(s)": [2.64], "Al1–Al(s)": [2.79, 2.94, 2.99, 3.1], "O6–Al(s)": [1.92]}, "own_bonds_Å": {"C2–H3": 1.1, "C2–H4": 1.1, "C2–H5": 1.1, "Al1–O6": 1.84, "C2–O6": 1.44, "Al1–Cl7": 2.14}, "bader_charge_e": -0.4, "bader_charges_e": {"Al1": 1.35, "C2": 0.46, "H3": 0.02, "H4": 0.04, "H5": 0.03, "O6": -1.47, "Cl7": -0.82}, "work_function_eV": {"clean": 4.01, "with_it": 3.95}, "d_band_centre_of_the_bonded_atoms_when_clean_eV": 0.47, "largest_move_of_a_slab_atom_Å": 0.15, "structure_Å": "Al1 0.00 0.00 1.41; C2 1.71 1.81 3.11; H3 2.75 1.46 3.09; H4 1.18 1.36 3.96; H5 1.70 2.91 3.20; O6 1.04 1.43 1.89; Cl7 -0.78 -0.81 3.23; Ta(s) -0.12 -0.12 -1.23; Al(s) -1.53 2.04 -0.07; Al(s) 1.27 -2.30 0.00; Al(s) 1.33 2.08 0.11; Al(s) -1.50 -2.31 -0.03"}, "run_times": ["a search for a fragment's poses with the learned potential PET-MAD (91 atoms): 727 s on 16 vCPUs (Intel Xeon).", "relaxations with a learned potential, and not DFT (91 atoms): 19 s on one shared H100.", "rev-vdW-DF2 relaxation of a slab, 5 runs (84 to 91 atoms): 35 to 450 s each on 16 vCPUs (AMD EPYC, Intel Xeon).", "rev-vdW-DF2 single point on a slab, with a search for lower electronic states, 3 runs (84 to 91 atoms): 18 to 373 s each on 16 vCPUs (AMD EPYC, Intel Xeon).", "r²SCAN+rVV10 single point on a slab, with a search for lower electronic states, 2 runs (84 to 91 atoms): 126 to 137 s each on 16 vCPUs (AMD EPYC).", "optB88-vdW single point on a slab, with a search for lower electronic states, 2 runs (84 to 91 atoms): 29 to 153 s each on 16 vCPUs (AMD EPYC, Intel Xeon).", "RPBE single point on a slab, with a search for lower electronic states, 2 runs (84 to 91 atoms): 28 to 68 s each on 16 vCPUs (AMD EPYC, Intel Xeon).", "rev-vdW-DF2 force constants of an adsorbate by finite differences in the DFT code, 2 runs (91 atoms): 243 to 353 s each on 16 vCPUs (AMD EPYC)."]}